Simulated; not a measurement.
{"formula": "Mg2Al2Se5", "space_group": "P-3m1", "property": "point defect", "of": {"defect": "F on Se's site", "site": ["Se", "2d", "1/3", "2/3", 0.8126]}, "method": {"name": "HSE06 supercell at one k-point, with the atoms held where r²SCAN+rVV10 left them after a search in PBEsol, and corrected for its size", "program": "VASP 6.6.1, with our DFT code for the band gap and the permittivities, and pydefect 0.10.1 for the correction"}, "notes": ["Charges from +1 to −1 were calculated, in a supercell of 63 atoms whose images lie 10.2 Å apart. There, at one mean-value k-point, away from Γ, VASP relaxed 13 defect structures with PBEsol, and then, with r²SCAN+rVV10, the best at each charge that the defect held. A relaxation stops, often at its first step in the second functional, once it is predicted to gain under 4 meV more in the first or 8 meV in the second, and that gain is counted. One that runs out of steps may have up to 50 meV left. The size correction (after Kumagai and Oba) uses a static permittivity of 7.3 to 10.5 by axis. Of three sites it is on the one that is lowest at a charge of +1, by 0.69 and 1.07 eV in PBEsol. Its other charges were started only there, and on another site its levels may differ.", "Only the nearest neighbours are listed, so longer bonds may be left out.", "The remaining notes are on the crystal's structure and ground state.", "The gap in r²SCAN+rVV10 is typically 20 to 30% too narrow, by our tests."], "caution": "Some of these results are doubtful; see the notes after them.", "structure": {"cell": {"a": 3.873, "c": 16.034}, "sites": [["Mg", "2d", "1/3", "2/3", 0.099], ["Al", "2d", "1/3", "2/3", 0.67], ["Se", "1a", 0, 0, 0], ["Se", "2d", "1/3", "2/3", 0.3956], ["Se", "2d", "1/3", "2/3", 0.8126]], "relaxed_in": "r²SCAN+rVV10", "starting_structure": "a calculated one from the Materials Project"}, "values": {"host_band_gap_eV": 2.13, "stable_charges": null, "transition_levels": [{"charges": "+1/-1", "above_valence_band_eV": null, "below_conduction_band_eV": null}]}, "ground_state": {"method": "r²SCAN+rVV10", "program": "our DFT code", "energy_above_hull_meV_per_atom": 17, "magnetic_order": "none"}, "notes_on_the_results": {"notes": ["VASP then ran HSE06 on four of the defect's structures and on the perfect cell, with the atoms held. Those are the states that were stable in r²SCAN or might become so, and the hybrid hasn't tested any other charge. The valence-band top is the perfect cell's highest level, moved by r²SCAN's step from its k-point to the true top, and the gap of 2.1 eV is HSE06's by our DFT code.", "As the Fermi level rises through the gap, the defect's charge seems to go from +1 to −1. (+1/−1) isn't settled: at a charge of 0, the study in r²SCAN, with self-interaction taken out, traps its electron, and the hybrid binds it less than that study does, and by under 0.6 eV if at all, on a structure from that study. Whatever that state's energy, the charges +1 and −1 cross 1.87 eV above the valence-band top and 0.27 eV below the conduction-band bottom, so the donor level is at least that deep. The charge of −1 may not be stable at all, since the state at a charge of 0 may lie lower.", "Counting from the valence-band top, the study from r²SCAN+rVV10's energies, in the same gap, has (+1/0) at 1.81 eV; (0/−1) at 1.85 eV. That study's energy at a charge of 0 isn't plain r²SCAN's, whose self-interaction tends to spread a carrier. The trapped electron's energy is taken from its orbital, as calculated in the same structure without that carrier. Not all of that study's levels are settled.", "At a charge of +1, it has 1 Al at 1.70 Å, where Se had 1 Al at 2.29 Å and 3 Mg at 2.65 Å (of which 3 Mg are now 3.04 to 3.10 Å away), and lies 0.5 Å off the site. At a charge of −1, it has 3 Mg at 2.06 Å, where Se had 1 Al at 2.29 Å and 3 Mg at 2.65 Å (of which 1 Al is now 2.83 Å away), and lies 1.0 Å off the site.", "With self-interaction taken out, the study in r²SCAN traps an electron 0.32 eV from the conduction-band bottom, at a charge of 0. Methods can differ by half an eV or more on such a carrier, even on one structure.", "These further numbers aren't settled. A state at a charge of 0 isn't counted, since a carrier is bound less than in r²SCAN with its self-interaction taken out. If it is counted, then by HSE06's own states, at +1, 0 and −1, (+1/0) lies 0.08 eV inside the conduction band."], "on_the_method": {"known_error": "Twenty donors' levels were 0.13 eV from measured ones on average, but the eight deeper than 0.1 eV were 0.3 off and the worst 1.2."}}, "run_times": {"this_property": ["Our DFT code, r²SCAN single point, 2 runs (9 atoms): 9 s (72 k-points) and 9 s (225 k-points) on 4 vCPUs (AMD EPYC).", "Our DFT code, r²SCAN single point with band energies, 2 runs (9 atoms, 72 k-points): 9 s (bands at 3 k-points) and 12 s (bands at 55 k-points) on 4 vCPUs (AMD EPYC).", "Our DFT code, HSE06 single point with band energies (9 atoms, 72 k-points, bands at 1 k-point): 37 s on 16 vCPUs (AMD EPYC).", "Our DFT code, r²SCAN single point with band energies (9 atoms, 144 k-points, bands at 4 k-points): 7 s on 4 vCPUs (AMD EPYC).", "Our DFT code, r²SCAN DFPT Γ-point phonons, permittivity and Born charges with their ground state (9 atoms, 98 k-points, 300-point k-mesh for the density and further k-points of its own for the field's response): 44 s on 16 vCPUs (AMD EPYC).", "pydefect, finite-size charge corrections, 17 runs: 3 to 4 s each on 4 vCPUs (AMD EPYC), summing to 64 s.", "Its runs, timed or not, include those on the perfect crystal, and the semilocal search for the defect's structures."]}}